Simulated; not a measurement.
{"formula": "NaInOSe", "space_group": "Pmc2_1", "property": "refractive index and optical absorption", "method": {"name": "r²SCAN by independent particles, moved to HSE06's gap, without excitons, local fields, phonons or spin–orbit coupling", "program": "dft", "known_error": "In our tests on 54 crystals with direct gaps over 1.2 eV, it missed the refractive index measured below the gap by 3% on average, while Abbe numbers were about a quarter too high, and absorption near the edge was often only half the measured."}, "notes": ["The onsets share the error of HSE06's gap. In our tests on 150 semiconductors to which it gave 1 to 4 eV, HSE06 missed the measured gap by 0.3 eV on average, and was up to about 1 eV too narrow in ionic ones.", "The remaining notes are on the crystal's structure and ground state.", "The gap of an oxide of Zn, Cd, In or tetravalent Sn in r²SCAN is often half the real one."], "structure": {"cell": {"a": 4.07, "b": 7.506, "c": 6.041}, "sites": [["Na", "2a", 0, 0.2199, 0], ["In", "2b", 0.5, 0.3778, 0.4069], ["O", "2b", 0.5, 0.3796, 0.0634], ["Se", "2a", 0, 0.1868, 0.5183]], "relaxed_in": "r²SCAN", "starting_structure": "a calculated one from the Open Quantum Materials Database"}, "values": {"refractive_index_at_long_wavelengths": 2.03, "electronic_permittivity": 4.11, "refractive_index_at_589_nm": 2.14, "refractive_index_at_589_nm_by_polarisation": {"along a": 2.27, "along b": 2.11, "along c": 2.04}, "birefringence_at_long_wavelengths": 0.187, "birefringence_at_589_nm": 0.231, "abbe_number": 10, "onset_of_direct_absorption_at_1_per_μm_eV": 2.84, "onset_above_band_gap_eV": 0.16, "onset_of_direct_absorption_at_10_per_μm_eV": 3.49, "direct_absorption_at_589_nm_per_μm": 0, "efficiency_of_an_ideal_solar_cell_0.5_μm_thick_by_direct_absorption_percent": 6.2}, "ground_state": {"method": "r²SCAN", "program": "dft", "energy_above_hull_meV_per_atom": 74, "magnetic_order": "none"}, "notes_on_the_results": {"notes": ["Every transition is moved up by 0.60 eV, which makes the least direct gap 2.79 eV, as in HSE06. The band gap in HSE06 is 2.68 eV, and without phonons nothing is absorbed between the two.", "The transition across r²SCAN's least direct gap, at Γ, is allowed: its Kane energy 2|p|²/m is 2.00 eV, as a mean over polarisations (0.00 along a, 0.00 along b and 6.0 along c). Another strong transition lies only 0.06 eV higher, and isn't counted.", "Some polarisation reaches 1 per μm at 2.80 eV, and at 3.03 eV all of them do, a spread of 0.23 eV. By axis, it is first reached at 2.85 eV along a, 3.03 eV along b and 2.80 eV along c.", "Up to 10 eV, the mean ε₂, smoothed by 0.1 eV, has peaks of 3.9 at 5.1 eV, 3.8 at 5.9 eV, 4.9 at 7.5 eV and 4.3 at 9.2 eV.", "Sunlight (AM1.5G) offers 4.2 mA/cm² above the band gap of 2.68 eV, of which a film 500 nm thick on a mirror, with no reflection at its front, absorbs 2.9 by direct transitions. With only the radiative loss of a perfect absorber with that gap, a film's efficiency would be 6.2%."]}, "run_times": {"this_property": ["HSE06 single point with band energies (8 atoms, 64 k-points, bands at 1 k-point): 22 s on 16 vCPUs (Intel Xeon).", "r²SCAN single point with independent-particle optics (8 atoms, 90 k-points, 45-point k-mesh for the optics, 79 bands, k·p interpolation between the k-points): 55 s on 4 vCPUs (Intel Xeon).", "r²SCAN single point with independent-particle optics (8 atoms, 90 k-points, 1 k-point for the optics, 15 empty bands): 21 s on 4 vCPUs (Intel Xeon).", "Together these used 11 vCPU-minutes."]}}